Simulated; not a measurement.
{"what": "The passage of one Pt atom through monolayer 1T-PtSe₂ with two Se vacancies, one in each face and as close as they can be.", "series": ["Metals through monolayer 1T-PtSe₂ with two Se vacancies, one in each face and as close as they can be (the metal changes)", "Pt through openings in monolayer 1T-PtSe₂ (the opening changes)", "Pt through sheets with two chalcogen vacancies, one in each face and as close as they can be (the sheet changes)"], "method": "Plane-wave PAW DFT in our DFT code, with a smooth cutoff about 570 eV, Gaussian smearing of 0.01 eV, a dipole correction and a search for lower electronic states at each minimum and top. Structures, and every value that names no other method, are from r²SCAN+rVV10 on Γ alone, at its own lattice constant. The values of HSE06+rVV10, rev-vdW-DF2, RPBE are single points at those structures, and not their own minima or saddles. HSE06's rVV10 has our DFT code's own fitted damping. RPBE has no dispersion. Each value under energies includes the change that r²SCAN+rVV10 gave on a Γ-centred 3×3 k-mesh. The periodic cell is neutral, with one guest, and the sheet free-standing, with no substrate, metal film or field. Energies are static, with no zero-point or thermal terms, and with collinear spin and no spin–orbit coupling.", "search": "The learned potential PET-MAD-S 1.6 proposed the structures: it dropped the atom on up to ten spots of each face (or of one, where they're alike) and put it at 16 random places in the sheet, all within 3.4 Å of the defect's middle, and relaxed 15 ways through, of which 3 had their minima relaxed in DFT. The minima and tops given here were then relaxed in r²SCAN+rVV10, with every atom free and the cell fixed, the tops by a climbing elastic band. The atom was also dropped into the widest channel in r²SCAN+rVV10 itself. The path is the lowest over all those hops, which may be joined through copies by symmetry. Hops that looked far lower than the highest weren't climbed. No path was tried on which the atom stays behind in place of one of the sheet's, so a lower route may exist.", "lab_check": "The barriers are unchecked, as we found no measured one for a metal's passage through a known opening. Against related measurements, mostly on supported sheets or bulk crystals, r²SCAN+rVV10 missed two of our marks. Taking a top under the free atom's energy plus 0.3 eV as passable, it gave 4 of 5 reported outcomes (3 of them inferred with DFT's help), but not the only one that was blocked, Au at bilayer silica. For K on graphene it gave a binding 46% (0.46 eV) stronger, and a height just over 7% lower, than those on graphite, against marks of 25% and 7%. It met our marks on 6 bond lengths in graphene's holes (1.2% off on average; 4 are EXAFS fits of N-doped carbon powders) and on adatoms' sites and magnetism (5 of 6 right, but not Co's site).", "known_errors": "The search can miss a lower path or minimum. A second one, with other random starts and twice the effort, moved 5 of 58 random cases' barriers by over 0.1 eV: one down by 0.4 eV (53%), and four up by 8 to 14%. Another learned potential led DFT to a barrier over 0.1 eV lower in 2 of 27 (by 4 to 5%), and to such a deeper minimum in 1 of 28 (by 7% of its binding). Cells about twice as large moved 10 barriers by 0.05 eV on average (1.5% of their mean, but 45% of the smallest), and their binding energies by up to 7%, though the cases that depend most on the k-mesh weren't among them. In 4 cases VASP, on the same structures, differed by up to 0.02 eV in the barrier (at most 8%) and up to 0.13 eV in the binding energy (29% of that one).", "definitions": "A minimum counts if the guest has pulled none of the sheet's atoms from its place and lies within 4.2 Å of the defect's axis, or else only where no other was found. A landing is the lowest such one that an atom dropped from that side relaxed into, which can lie within the sheet, or at which the proposed paths stopped at over 1.8 Å from the middle on that side, if the way from there has the same top. A barrier is the path's top over that landing, so it leaves out the energy to get away again afterwards. The binding energy is the free atom's and the empty sheet's, less that of the deepest minimum that counts, which needn't lie on the path. A height is over the sheet's middle plane, as that lies about the atom. The solid metal is fcc Pt.", "empty_sheet": {"cell": "Pt16Se30", "unstrained_lattice_constant_A": 3.684, "faces_are_alike": true, "widest_straight_channel_radius_to_the_nuclei_A": 2.01, "cell_moment_muB": {"r²SCAN+rVV10": 0.0, "HSE06+rVV10": 0.0, "rev-vdW-DF2": 0.0, "RPBE": 0.0}, "highest_filled_and_lowest_empty_level_from_the_upper_vacuum_eV": {"r²SCAN+rVV10": [-5.62, -4.86], "HSE06+rVV10": [-5.77, -4.76]}, "about": "This is the lowest form that was found from starts near the plain cut. One whose atoms have hopped to other sites could be lower.", "largest_move_as_the_opening_relaxed_A": 0.13}, "free_atom_moment_muB": {"r²SCAN+rVV10": 2.0, "HSE06+rVV10": 2.0, "rev-vdW-DF2": 2.0, "RPBE": 2.0}, "outcome": "In r²SCAN+rVV10 the opening holds the atom 2.6 eV more tightly than the perfect sheet does, so getting away costs more than passing.", "energies": {"barrier_from_above_eV": {"r²SCAN+rVV10": 1.86, "HSE06+rVV10": 1.97, "rev-vdW-DF2": 1.76, "RPBE": 1.79}, "binding_energy_eV": {"r²SCAN+rVV10": 6.12, "HSE06+rVV10": 5.84, "rev-vdW-DF2": 5.75, "RPBE": 4.64}, "top_over_the_free_atom_eV": {"r²SCAN+rVV10": -4.26, "HSE06+rVV10": -3.87, "rev-vdW-DF2": -4.0, "RPBE": -2.86}, "deepest_minimum_over_the_solid_metal_eV": {"r²SCAN+rVV10": -0.01}, "top_over_the_solid_metal_eV": {"r²SCAN+rVV10": 1.85}, "deepest_minimum_over_an_adatom_on_the_perfect_sheet_eV": {"r²SCAN+rVV10": -2.59, "HSE06+rVV10": -2.66, "rev-vdW-DF2": -2.25, "RPBE": -2.06}, "top_over_an_adatom_on_the_perfect_sheet_eV": {"r²SCAN+rVV10": -0.72, "HSE06+rVV10": -0.69, "rev-vdW-DF2": -0.49, "RPBE": -0.28}}, "agreement": {"barrier_from_above": "The 4 functionals span 0.21 eV (11% of r²SCAN+rVV10's value), and agree on the sign.", "binding_energy": "The 4 functionals span 1.48 eV (24% of r²SCAN+rVV10's value), and agree on the sign.", "top_over_the_free_atom": "The 4 functionals span 1.40 eV (33% of r²SCAN+rVV10's value), and agree on the sign."}, "rates": {"about": "log₁₀ of the passages a second of an atom at the upper landing, by Arrhenius's law with an assumed, and not calculated, attempt frequency of 10¹³ per second. It leaves out getting away on the far side, and the atom's leaving by easier ways.", "at_100_C": {"r²SCAN+rVV10": -12.1, "HSE06+rVV10": -13.6, "rev-vdW-DF2": -10.8, "RPBE": -11.2, "spread_in_decades": 2.8}, "at_400_C": {"r²SCAN+rVV10": -0.9, "HSE06+rVV10": -1.7, "rev-vdW-DF2": -0.2, "RPBE": -0.4, "spread_in_decades": 1.6}}, "landing_from_above": {"height_A": 1.4, "nearest_neighbours_A": {"Pt": [2.54, 2.54, 2.54]}, "guest_hirshfeld_moment_muB": 0.0, "guest_bader_charge_e": -0.11, "largest_move_of_a_sheet_atom_A": 0.12, "cell_moment_muB": {"r²SCAN+rVV10": 0.0, "HSE06+rVV10": 0.0, "rev-vdW-DF2": 0.0, "RPBE": 0.0}, "highest_filled_and_lowest_empty_level_from_the_upper_vacuum_eV": {"r²SCAN+rVV10": [-5.52, -4.69], "HSE06+rVV10": [-5.7, -4.55]}}, "top_of_the_path": {"height_A": 0.9, "nearest_neighbours_A": {"Pt": [2.45, 2.45, 2.83], "Se": [2.57, 2.57]}, "guest_hirshfeld_moment_muB": 0.0, "guest_bader_charge_e": -0.14, "largest_move_of_a_sheet_atom_A": 0.51, "cell_moment_muB": {"r²SCAN+rVV10": 0.0, "HSE06+rVV10": 0.0, "rev-vdW-DF2": 0.0, "RPBE": 0.0}, "about_the_moments": "On the finer k-mesh r²SCAN+rVV10 gives the cell 0.44 μB, so these moments, and the splitting of any levels, come partly from the coarser one.", "highest_filled_and_lowest_empty_level_from_the_upper_vacuum_eV": {"r²SCAN+rVV10": [-5.31, -4.72], "HSE06+rVV10": [-5.52, -4.6]}, "energy_of_bending_the_sheet_alone_eV": 1.03}, "path": {"about": "From above to below, in r²SCAN+rVV10, without the finer mesh. Energies count from the landing from above, and the images' include the smearing's entropy.", "steps": [{"minimum_eV": 0.0, "height_A": 1.4, "nearest_neighbours_A": {"Pt": [2.54, 2.54, 2.54]}}, {"hop": "climbed", "top_eV": 1.72, "images_height_A": [1.4, 1.3, 0.9, 0.17, -0.38, -1.1, -1.4], "images_eV": [0.0, 0.87, 1.72, 1.64, 1.64, 0.41, 0.0], "images_cell_moment_muB": [0, 0, 0, 0, 0, 0, 0]}, {"minimum_eV": 0.0, "height_A": -1.4, "nearest_neighbours_A": {"Pt": [2.54, 2.54, 2.54]}}], "crosses_this_far_from_the_axis_A": 0.6, "higher_paths_tops_eV": [2.09, 2.09]}, "structures": {"about": "Cartesian positions in Å, from r²SCAN+rVV10, of the guest and of 24 of the sheet's atoms about its way.", "cell": [[14.737, 0.0, 0.0], [-7.368, 12.763, 0.0], [0.0, 0.0, 17.0]], "empty": ["Pt -0.85 1.48 0.00", "Pt -2.74 4.75 0.00", "Se -0.89 3.64 1.27", "Se -2.71 2.59 -1.27", "Pt 2.74 -4.75 0.00", "Pt 0.85 -1.48 0.00", "Se 2.71 -2.59 1.27", "Se 0.89 -3.64 -1.27", "Pt 2.72 1.57 -0.09", "Se 4.52 0.53 1.29", "Se 2.66 -0.51 -1.37", "Pt 0.90 4.73 -0.05", "Se 2.72 3.66 1.29", "Se 0.89 2.56 -1.37", "Pt 4.55 -1.58 -0.05", "Se 4.64 2.68 -1.32", "Se -4.64 -2.68 1.32", "Pt -4.55 1.58 0.05", "Se -2.66 0.51 1.37", "Se -4.52 -0.53 -1.29", "Pt -0.90 -4.73 0.05", "Pt -2.72 -1.57 0.09", "Se -0.89 -2.56 1.37", "Se -2.72 -3.66 -1.29"], "landing_from_above": ["Pt 0.94 0.55 1.38", "Pt -0.92 1.58 -0.01", "Pt -2.76 4.77 0.00", "Se -0.91 3.71 1.28", "Se -2.77 2.63 -1.31", "Pt 2.76 -4.77 0.00", "Pt 0.91 -1.59 -0.01", "Se 2.76 -2.64 1.28", "Se 0.89 -3.71 -1.31", "Pt 2.75 1.59 -0.08", "Se 4.54 0.52 1.30", "Se 2.70 -0.53 -1.37", "Pt 0.90 4.76 -0.04", "Se 2.72 3.67 1.30", "Se 0.89 2.60 -1.37", "Pt 4.57 -1.59 -0.04", "Se 4.64 2.68 -1.34", "Se -4.65 -2.68 1.34", "Pt -4.58 1.59 0.05", "Se -2.69 0.53 1.36", "Se -4.53 -0.53 -1.28", "Pt -0.91 -4.76 0.05", "Pt -2.72 -1.57 0.09", "Se -0.88 -2.60 1.36", "Se -2.72 -3.66 -1.28"], "top_of_the_path": ["Pt -0.37 -0.21 0.96", "Pt -1.10 1.93 0.01", "Pt -2.79 4.85 -0.05", "Se -0.96 3.95 1.35", "Se -2.90 2.79 -1.44", "Pt 2.80 -4.84 -0.05", "Pt 1.12 -1.91 0.01", "Se 2.94 -2.80 1.35", "Se 0.96 -3.91 -1.44", "Pt 2.64 1.52 -0.02", "Se 4.51 0.49 1.31", "Se 2.69 -0.60 -1.31", "Pt 0.91 4.81 -0.04", "Se 2.68 3.66 1.31", "Se 0.83 2.63 -1.31", "Pt 4.62 -1.62 -0.04", "Se 4.54 2.62 -1.28", "Se -4.66 -2.69 1.36", "Pt -4.59 1.63 -0.02", "Se -2.75 0.62 1.49", "Se -4.46 -0.53 -1.25", "Pt -0.88 -4.79 -0.02", "Pt -2.74 -1.58 0.22", "Se -0.84 -2.69 1.49", "Se -2.69 -3.60 -1.25"]}, "run_times": ["relaxation with r²SCAN+rVV10 in our DFT code (3 atoms): 9 s on 8 vCPUs (AMD EPYC).", "starting structures, relaxed by the learned potential PET-MAD-S 1.6 (46 atoms): 24 s on 4 vCPUs (AMD EPYC).", "r²SCAN+rVV10 relaxations in our DFT code, with searches for lower electronic states, 23 runs (46 to 47 atoms): 107 to 302 s each on 16 vCPUs (AMD EPYC, Intel Xeon).", "a search for resting places and paths, by the learned potential PET-MAD-S 1.6 (47 atoms): 310 s on 8 vCPUs (AMD EPYC).", "r²SCAN+rVV10 climbing elastic band in our DFT code, with a search for lower electronic states at its top, 5 runs (47 atoms): 498 to 649 s each on 16 vCPUs (AMD EPYC).", "single points in our DFT code, with searches for lower electronic states, by r²SCAN+rVV10, rev-vdW-DF2, RPBE, 4 runs (1 to 47 atoms): 229 to 1,430 s each on 16 vCPUs (AMD EPYC).", "HSE06+rVV10 single point in our DFT code, started from r²SCAN+rVV10's, with searches for lower electronic states, 4 runs (1 to 47 atoms): 33 to 45 s each on one H200.", "single points in our DFT code, with searches for lower electronic states, by r²SCAN+rVV10 (46 atoms): 115 s on 16 vCPUs (AMD EPYC).", "r²SCAN+rVV10 relaxation of the solid metal in our DFT code (1 atoms): 10 s on 8 vCPUs (AMD EPYC)."]}